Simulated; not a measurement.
{"formula": "Ti6Ga2As", "space_group": "P-62m", "property": "optical response and colour of a metal", "method": {"name": "r²SCAN", "program": "dft", "known_error": "In our tests on 21 metals, its reflectance near 633 nm missed the measured one by 4 percentage points in the median, but by 19 to 28 in copper, TiN and AuAl₂, and in an earlier test by 38 in VN."}, "notes": ["The spectrum is that of independent particles, without local fields or spin–orbit coupling. The free electrons' damping isn't calculated, but taken as 0.1 eV. The transitions between bands are smeared by 0.1 eV, and their lifetimes, which would smooth peaks and dips, are left out.", "A reflectance is a flat surface's at normal incidence, and the colour is that of its mirror reflection in daylight. They and ε are means over polarisations. The film is free-standing and has that mean ε, and the sunlight is AM1.5G. The sphere is far smaller than the wavelength, and a value for a range is a mean over photon energy. The dip is the lowest clear local minimum from 390 to 750 nm, and its place is only rough.", "The lowest plasmon is taken as the first energy at which ε₁ rises through zero with an ε₂ under 2, or under 5 if that zero is sharp. The strongest peak of energy loss can lie far higher. Over 8 eV ε₁ often grazes zero, so the plasmon can be many eV wide, and another zero could have counted. Its energy hasn't been tested against measurement."], "values": {"unscreened_plasma_energy_of_free_electrons_eV": 2.92, "least_unscreened_plasma_energy_over_polarisations_eV": 1.69, "polarisation_of_plasmon_and_onset": "along c", "lowest_plasmon_eV": 17.87, "interband_onset_eV": null, "reflectance_percent": {"450 nm": 47, "550 nm": 43, "633 nm": 52, "650 nm": 52}, "permittivity_at_633_nm": {"ε1": -0.77, "ε2": 17}, "dip_in_reflectance": {"wavelength_nm": 540, "reflectance_percent": 43}, "interband_ε2": {"0.5 eV": 51, "0.75 eV": 26, "1 eV": 40, "1.25 eV": 27, "1.5 eV": 33, "2 eV": 16, "3 eV": 16, "5 eV": 9.0}, "plasmonic_quality_−ε1/ε2_at_633_nm": 0.05, "colour_CIELAB": {"L*": 73, "a*": 6, "b*": -2, "C*": 6}, "sunlight_absorbed_by_an_opaque_piece_percent": 46, "daylight_through_a_10_nm_film_percent": 31, "width_of_hyperbolic_range_eV": 0.0, "absorption_of_a_small_sphere_in_water_um2_per_um3": {"400 to 700 nm": 14, "700 to 1350 nm": 5.0}, "mean_interband_ε2_from_800_to_2500_nm": 34}, "structure": {"cell": {"a": 7.011, "c": 3.45}, "sites": [["Ti", "3f", 0.2642, 0, 0], ["Ti", "3g", 0.6038, 0, 0.5], ["Ga", "2c", "1/3", "2/3", 0], ["As", "1b", 0, 0, 0.5]], "relaxed_in": "r²SCAN", "starting_structure": "a calculated one from the Alexandria database"}, "ground_state": {"method": "r²SCAN", "program": "dft", "energy_above_hull_meV_per_atom": 7, "magnetic_order": "none"}, "notes_on_the_results": {"notes": ["The free electrons' plasma energy is 2.92 eV (1.7 across c and 4.5 along c). The plasmon is given for light polarised along c, where the crystal conducts best. That polarisation's ε₁ first rises through zero at 0.86 eV, but with an ε₂ of 25 that is too damped to count as a plasmon. The lowest zero that is sharp, or has little loss, is the plasmon at 17.87 eV.", "Up to 8 eV, the mean ε₂ of the transitions between bands has local peaks of 40 at 1.0 eV, 10 at 5.2 eV and 8.6 at 6.6 eV. For light polarised along c, the ε₂ of the transitions between bands is already over 1 at 0.3 eV, the lowest energy that is looked at, so no onset is given. A clear window, in which it stays under 1 just above the plasmon, is looked for only where the plasmon lies under 5 eV.", "At 633 nm, by axis, ε is −1.5 + 18i across c and 0.64 + 15i along c. Depending on the polarisation, it reflects 54% across c and 48% along c, a contrast of 6 points.", "Between 0.5 and 5 eV, a small sphere of it in water absorbs with its most prominent peak at 4.24 eV, where its cross-section for each volume is 54 μm² per μm³ and ε is −0.41 + 6.9i for the polarisation that absorbs most. The sphere's plasmon needs ε₁ near −3.5 and a small ε₂.", "From 5.66 eV to 6.39 eV, ε₁ is negative for one polarisation and positive for another, and that is the widest of several such stretches. But to count as hyperbolic it has to be larger in size than ε₂ in both, and no such range is 0.05 eV wide. Within that stretch it comes nearest at 5.91 eV, where ε is −2.4 + 7.9i across c and 1.9 + 6.4i along c."]}, "run_times": {"this_property": ["r²SCAN single point with independent-particle optics (9 atoms, 468 k-points, 133 bands, k·p interpolation between the k-points): 66 s on 4 vCPUs (AMD EPYC)."]}}